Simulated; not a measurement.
{"formula": "NaLiHg2F6", "space_group": "R-3", "property": "relaxed structure and formation energy", "method": {"name": "r²SCAN", "program": "dft", "known_error": "On oxides and halides in our tests, it missed measured formation enthalpies by 0.07 eV per atom and volumes by 1% on average. Its competing phases and elements may have used any of our builds. Put on one zero, their energies agreed within 0.13 meV per atom in nine of ten, but about one magnetic run in fifty ended in another state."}, "notes": ["The values with spin–orbit coupling rest on a further run, with no atom moved. All the others leave it out.", "The hull is built from a list of measured and predicted phases of these elements, in the same method. Most of those were relaxed by a learned potential and then loosely by DFT, which in a few left the potential's cell as it was.", "The formation energy is relative to bcc Na, bcc Li, solid Hg and F₂ molecules.", "Our list of phases has no other structure of this formula, so none was compared.", "The gap of a halide in r²SCAN is typically 25 to 35% too narrow, by our tests.", "With spin–orbit coupling a gap in r²SCAN is usually too narrow, so it needn't be nearer the real one than the gap without."], "structure": {"cell": {"a": 5.723, "c": 13.462}, "sites": [["Na", "3a", 0, 0, 0], ["Li", "3b", 0, 0, 0.5], ["Hg", "6c", 0, 0, 0.2681], ["F", "18f", 0.0318, 0.3021, 0.5845]], "relaxed_in": "r²SCAN", "before_relaxation": {"source": "a calculated one from the Alexandria database", "space_group": "R-3", "cell": {"a": 5.862, "c": 14.097}, "sites": [["Na", "3a", 0, 0, 0], ["Li", "3b", 0, 0, 0.5], ["Hg", "6c", 0, 0, 0.2762], ["F", "18f", 0.0259, 0.299, 0.5857]]}}, "values": {"formation_energy_eV_per_atom": -2.158, "energy_above_hull_meV_per_atom": 35, "cohesive_energy_eV_per_atom": 3.04, "band_gap_eV": 2.61, "gap_is_direct": true, "least_direct_gap_eV": 2.61, "density_g_per_cm3": 7.11, "volume_Å3_per_atom": 12.73, "magnetic_order": "none", "formation_energy_with_spin_orbit_eV_per_atom": -2.148, "band_gap_with_spin_orbit_eV": 2.41, "least_direct_gap_with_spin_orbit_eV": 2.41, "dimensions_of_bonding": 3, "is_polar": false, "nearest_neighbours_Å": {"Li–F": 2.0, "Hg–F": 2.2, "Na–F": 2.23}, "neighbours": {"Na": "6 F at 2.23 Å [NaF₆ octahedron, angles 83 to 97°]", "Li": "6 F at 2.00 Å [LiF₆ octahedron]", "Hg": "6 F (3 at 2.20 and 3 at 2.58 Å)", "F": "1 Li at 2.00 Å, 2 Hg at 2.20 and 2.58 Å and 1 Na at 2.23 Å"}, "shortest_distances_of_other_pairs_Å": {"Li–Hg": 3.12, "Na–Hg": 3.42, "Hg–Hg": 3.74, "Na–Li": 3.99}, "lowest_mixture_of_other_formulas": [{"formula": "HgF2", "space_group": "Fm-3m", "share_of_atoms": 0.6, "formation_energy_eV_per_atom": -1.614, "structure_is_from": "the Materials Project"}, {"formula": "LiF", "space_group": "Fm-3m", "share_of_atoms": 0.2, "formation_energy_eV_per_atom": -3.171, "structure_is_from": "the Materials Project"}, {"formula": "NaF", "space_group": "Fm-3m", "share_of_atoms": 0.2, "formation_energy_eV_per_atom": -2.951, "structure_is_from": "the Materials Project"}], "energy_above_that_mixture_meV_per_atom": 35}, "notes_on_the_results": {"notes": ["DFT reaches this structure both by itself and after a learned potential has taken the relaxation's first steps. No distortion of lower symmetry was looked for, except any that an order of spins or orbitals brings, so the crystal may be unstable against one.", "Through its 6 F, Na shares edges with 6 Hg, and corners with 6 Li. Through its 6 F, Li shares faces with 2 Hg, and corners with 6 Na and 6 Hg. Through its 6 F, Hg shares a face with 1 Li, edges with 3 Na and 3 Hg, and corners with 3 Li.", "No moments survive from a start with parallel spins.", "The band gap is direct, at Γ."]}, "run_times": {"relaxation_and_ground_state": ["The learned potential PET-MAD, first guess at the structure, which DFT may not use (10 atoms): 9 s on 4 vCPUs (AMD EPYC).", "r²SCAN single point, 4 runs (10 atoms): from 7 s (4×4×4 k-mesh, spin-polarised) to 16 s (7×7×7 k-mesh) on 4 vCPUs (Intel Xeon), summing to 45 s.", "r²SCAN relaxation, 2 runs (10 atoms, 6 steps): 13 s (50 k-points) and 14 s (4×4×4 k-mesh) on 4 vCPUs (Intel Xeon).", "r²SCAN single point with band energies, 2 runs (10 atoms, 4×4×4 k-mesh): 3 s (bands at 3 k-points) and 12 s (bands at 88 k-points) on 4 vCPUs.", "r²SCAN+SOC single point with band energies (10 atoms, 4×4×4 k-mesh, bands at 10 k-points): 15 s on 4 vCPUs (Intel Xeon).", "r²SCAN+SOC single point with band energies (10 atoms, 4×4×4 k-mesh, with a search for the band edges over many further k-points): 6 s on 16 vCPUs (Intel Xeon).", "Together these used 9.0 vCPU-minutes."]}}